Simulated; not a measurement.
{"formula": "Cd3BeTe4", "space_group": "P-43m", "property": "point defect", "of": {"defect": "Li on Be's site"}, "method": {"name": "r²SCAN+rVV10 supercell at one k-point, searched from several starting structures in PBEsol, corrected for its size, and set against HSE06's band edges", "program": "VASP 6.6.1, with our DFT code for the band edges and the permittivity, and pydefect 0.10.1 for the correction", "known_error": "Twenty-four acceptors' levels were 0.26 eV from measured ones on average, and mostly too deep; formation energies were 0.5 eV off for Schottky and Frenkel pairs, nearly all in halides, and a like calculation of neutral oxygen vacancies was 0.8 eV off."}, "notes": ["Charges from +1 to −1 were calculated, in a supercell of 48 atoms whose images lie 10.9 Å apart. There, at one mean-value k-point, away from Γ, VASP relaxed nine defect structures with PBEsol, and then, with r²SCAN+rVV10, the best at each charge that the defect held. A relaxation stops, often at its first step in the second functional, once it is predicted to gain under 4 meV more in the first or 8 meV in the second, and that gain is counted. One that runs out of steps may have up to 50 meV left. The size correction (after Kumagai and Oba) uses a static permittivity of 10.2.", "Only the nearest neighbours are listed, so longer bonds may be left out.", "The remaining notes are on the crystal's structure and ground state.", "The gap in r²SCAN+rVV10 is typically 20 to 30% too narrow, by our tests.", "With spin–orbit coupling a gap in r²SCAN+rVV10 is usually too narrow, so it needn't be nearer the real one than the gap without."], "structure": {"cell": {"a": 6.294}, "sites": [["Cd", "3c", 0, 0.5, 0.5], ["Be", "1a", 0, 0, 0], ["Te", "4e", 0.2278, 0.2278, 0.2278]], "relaxed_in": "r²SCAN+rVV10", "starting_structure": "a calculated one, made by putting other elements into a structure from the Materials Project or the Crystallography Open Database and relaxing it with the learned potential PET-OMat"}, "values": {"host_band_gap_eV": 2.1, "stable_charges": [0, -1], "transition_levels": [{"charges": "0/-1", "above_valence_band_eV": 0.13, "below_conduction_band_eV": 1.97, "kind": "shallow acceptor"}], "formation_energy_with_fermi_level_at_valence_band_top_eV": {"+1": 1.31, "0": 0.7, "-1": 0.83}, "formation_energy_with_fermi_level_in_mid_gap_eV": -0.22, "growth_for_these_energies": {"favours_the_defect": "most", "chemical_potentials_from_elements_at_0_K_eV": {"Li": -1.77, "Be": -0.92}, "in_equilibrium_with": ["the phases into which the crystal would decompose, in its place", "elemental Te", "solid BeTe from the Materials Project", "solid Li₂Te from the Materials Project"]}}, "ground_state": {"method": "r²SCAN+rVV10", "program": "our DFT code", "energy_above_hull_meV_per_atom": 30, "magnetic_order": "none"}, "notes_on_the_results": {"notes": ["Aligned by the mean electrostatic potential, HSE06's valence-band top lies 0.22 eV below r²SCAN+rVV10's, and its conduction-band bottom 0.16 eV above r²SCAN+rVV10's, whose gap is 1.71 eV with the supercell's settings. These values leave out spin–orbit coupling, which narrows the ground state's gap by 0.26 eV. Unless it is said below, a deep level stays put while those edges move, so its depth changes by that edge's shift.", "The level (0/−1) is shallow: no deeper state of its hole was found by a search that began in PBEsol, and a hydrogen-like model with a calculated band mass of 0.98 free-electron masses binds it by roughly 0.13 eV. No positive state was found to be stable in the gap (though the crossing (+1/−1) lies only 0.24 eV inside the valence band).", "At a charge of −1, it has 4 Te at 2.69 to 2.72 Å, where Be had 4 Te at 2.48 Å.", "At a charge of +1 it or the atoms near it can rearrange, but the best such structure that was found misses being stable by 0.62 eV where it comes nearest: it has 4 Te at 2.58 to 2.79 Å, where Be had 4 Te at 2.48 Å, and lies 0.8 Å off the site, and two Te have formed a bond of 2.86 Å.", "These energies put the crystal 30 meV per atom above its competing phases of other formulas, which is within the functional's error, so it is taken as level with them, which narrows the chemical potentials' range or fixes them.", "With the Fermi level less than 1.27 eV below the conduction-band bottom its energy is below zero, so it would form until it had pushed the Fermi level back."]}, "run_times": {"this_property": ["Our DFT code, r²SCAN single point, 2 runs (8 atoms): 6 s (54 k-points) and 12 s (256 k-points) on 4 vCPUs (AMD EPYC).", "Our DFT code, r²SCAN single point with band energies, 2 runs (8 atoms, 54 k-points): 6 s (bands at 8 k-points) and 7 s (bands at 19 k-points) on 4 vCPUs (AMD EPYC).", "Our DFT code, HSE06 single point with band energies (8 atoms, 54 k-points, bands at 2 k-points): 37 s on 16 vCPUs (AMD EPYC).", "Our DFT code, r²SCAN single point with band energies (8 atoms, 5×5×5 k-mesh, bands at 4 k-points): 9 s on 4 vCPUs (AMD EPYC).", "Our DFT code, r²SCAN DFPT Γ-point phonons, permittivity and Born charges with their ground state (8 atoms, 54 k-points, 6×6×6 k-mesh for the density and further k-points of its own for the field's response): 1.8 min on 4 vCPUs (AMD EPYC).", "pydefect, finite-size charge corrections, 8 runs: 3 to 4 s each on 4 vCPUs (AMD EPYC), summing to 26 s.", "Its runs, timed or not, include those on the perfect crystal, and any on an element, but not those behind its hull of competing phases."]}}